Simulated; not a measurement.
{"series": "Knocking Cl, kicked with any ligands of its own, off Si(111), with one H on each top Si atom, along the normal, after a modification (H replaced by Cl)", "what_changes": "the coverage, and with it the site", "about": "These values are gathered from the members' own records, and the series may have further members that aren't given here. A pair of members is compared in the methods that have both. The methods disagree on it if two put it in opposite orders, each by more than any stated margin, and it's otherwise too close to tell if one is within that margin. Signs are counted likewise. A percentage is null where the mean size is within the margin. Agreement between methods doesn't show that they're right.", "quantities": [{"quantity": "the least kick that takes it off, in eV", "methods_and_checks": ["Molecular dynamics in r²SCAN in VASP, on few k-points, with each threshold found to within 3%. Where surfaces are compared, each has one site, chosen for its few bonds to the host, and beside a foreign atom if any is. It needn't be the easiest site. A group's atoms all get the same velocity, and the threshold for a recoil of just one of them could be quite different. A sample was searched again in other functionals. Three thresholds in r²SCAN were checked against electron-beam damage. A threshold's largest part is the energy to free an atom, which was checked by 24 elements' cohesive energies, without zero-point or spin–orbit terms. In r²SCAN those are a mean of 0.36 eV (6%) off, and the differences between elements 0.51 eV (25%), of which 94% have the right sign. The three thresholds meet the marks that were set beforehand, but those differences miss theirs, of 20%, so a comparison between elemental solids is rough."], "members": [{"member": "1 in the cell, or 0.9 per nm²: Cl from atom 70, with 1 bond to Si", "r²SCAN": 4.76}, {"member": "3 in the cell, or 2.6 per nm²: Cl from atom 67, with 1 bond to Si", "r²SCAN": 4.8}, {"member": "6 in the cell, or 5.2 per nm²: Cl from atom 63, with 1 bond to Si", "r²SCAN": 4.83}, {"member": "9 in the cell, or 7.8 per nm²: Cl from atom 63, with 1 bond to Si", "r²SCAN": 4.85}]}, {"quantity": "the frozen removal energy, in eV", "methods_and_checks": ["In VASP, on few k-points. The energy to take the kicked atoms far away with every atom frozen, theirs and the slab's, as single points on the r²SCAN structure. The slab and the free atoms are each neutral, and each the lowest that a few starting spins led to. The other methods start from r²SCAN's electronic states, and only rVV10 has long-range dispersion. Nothing relaxes, so it's more than a desorption energy. It can't be measured."], "members": [{"member": "1 in the cell, or 0.9 per nm²: Cl from atom 70, with 1 bond to Si", "r²SCAN": 4.16, "r²SCAN+rVV10": 4.26, "PBEsol": 4.43, "RPBE": 3.91, "HSE06": 4.17}, {"member": "3 in the cell, or 2.6 per nm²: Cl from atom 67, with 1 bond to Si", "r²SCAN": 4.14, "r²SCAN+rVV10": 4.25, "PBEsol": 4.42, "RPBE": 3.9, "HSE06": 4.15}, {"member": "6 in the cell, or 5.2 per nm²: Cl from atom 63, with 1 bond to Si", "r²SCAN": 4.08, "r²SCAN+rVV10": 4.21, "PBEsol": 4.35, "RPBE": 3.78, "HSE06": 4.07}, {"member": "9 in the cell, or 7.8 per nm²: Cl from atom 63, with 1 bond to Si", "r²SCAN": 4.02, "r²SCAN+rVV10": 4.17, "PBEsol": 4.29, "RPBE": 3.68, "HSE06": 3.99}], "agreement": {"margin": 0.1, "all methods": {"on_each_member's_sign": {"agree": 4, "disagree": 0}, "on_each_pair's_order": {"agree": 0, "disagree": 0, "too_close_to_tell": 6}}, "r²SCAN+rVV10 against r²SCAN": {"on_each_member's_sign": {"agree": 4, "disagree": 0}, "on_each_pair's_order": {"agree": 0, "disagree": 0, "too_close_to_tell": 6}, "mean_difference": 0.123, "mean_absolute_difference_as_percent_of_the_mean_size": 3.0, "mean_absolute_difference_in_changes_between_members_as_percent_of_their_mean_size": null}, "PBEsol against r²SCAN": {"on_each_member's_sign": {"agree": 4, "disagree": 0}, "on_each_pair's_order": {"agree": 2, "disagree": 0, "too_close_to_tell": 4}, "mean_difference": 0.272, "mean_absolute_difference_as_percent_of_the_mean_size": 6.6, "mean_absolute_difference_in_changes_between_members_as_percent_of_their_mean_size": null}, "RPBE against r²SCAN": {"on_each_member's_sign": {"agree": 4, "disagree": 0}, "on_each_pair's_order": {"agree": 2, "disagree": 0, "too_close_to_tell": 4}, "mean_difference": -0.282, "mean_absolute_difference_as_percent_of_the_mean_size": 6.9, "mean_absolute_difference_in_changes_between_members_as_percent_of_their_mean_size": null}, "HSE06 against r²SCAN": {"on_each_member's_sign": {"agree": 4, "disagree": 0}, "on_each_pair's_order": {"agree": 2, "disagree": 0, "too_close_to_tell": 4}, "mean_difference": -0.005, "mean_absolute_difference_as_percent_of_the_mean_size": 0.4, "mean_absolute_difference_in_changes_between_members_as_percent_of_their_mean_size": null}}}]}